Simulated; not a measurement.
{"formula": "Ir3PdGa4", "space_group": "P4/mmm", "property": "Mössbauer parameters", "of": {"nucleus": "193Ir"}, "method": {"name": "r²SCAN", "program": "dft", "known_error": "These runs use's own PAW data, which differ from the ground state's."}, "notes": ["Spin–orbit coupling is left out, which can move the gradients at and beside Ir. In our tests it moved some heavy elements' by next to nothing, and Bi's in Bi₂Se₃ by over half."], "structure": {"cell": {"a": 4.337, "c": 5.962}, "sites": [["Ir", "1a", 0, 0, 0], ["Ir", "1b", 0, 0, 0.5], ["Ir", "1c", 0.5, 0.5, 0], ["Pd", "1d", 0.5, 0.5, 0.5], ["Ga", "4i", 0, 0.5, 0.2507]], "relaxed_in": "r²SCAN", "starting_structure": "a calculated one from the Alexandria database"}, "values": {"sites": {"Ir1": {"isomer_shift_mm_per_s": -1.43, "quadrupole_splitting_mm_per_s": -0.6, "Vzz_1e21_V_per_m2": -3.91, "asymmetry": 0, "Vzz_axis": "along c"}, "Ir2": {"isomer_shift_mm_per_s": -0.72, "quadrupole_splitting_mm_per_s": -0.35, "Vzz_1e21_V_per_m2": -2.25, "asymmetry": 0, "Vzz_axis": "along c"}, "Ir3": {"isomer_shift_mm_per_s": -1.1, "quadrupole_splitting_mm_per_s": -0.17, "Vzz_1e21_V_per_m2": -1.1, "asymmetry": 0, "Vzz_axis": "along c"}}, "mean_isomer_shift_mm_per_s": -1.08}, "ground_state": {"method": "r²SCAN", "program": "dft", "energy_above_hull_meV_per_atom": 58, "magnetic_order": "none"}, "notes_on_the_results": {"notes": ["The parameters are for atoms at rest. Velocities are for the γ ray of 73 keV. The splitting has the sign of eQVzz, for the ground level's tabulated quadrupole moment Q of +751 mb (Stone, IAEA, INDC(NDS)-0833, 2021). A site's number counts its element's sites in the structure's order.", "By Löwdin's projections in the DFT code, Ir1's d orbitals hold 8.11 electrons, and dxy + dx²−y² − (dxz + dyz)/2 − dz² is +0.02, with z along the axis of Vzz; Ir2's d orbitals hold 8.18 electrons, and dxy + dx²−y² − (dxz + dyz)/2 − dz² is +0.10, with z along the axis of Vzz; Ir3's d orbitals hold 8.18 electrons, and dxy + dx²−y² − (dxz + dyz)/2 − dz² is −0.05, with z along the axis of Vzz. These counts move charge from anions to cations, so they compare only between sites with like neighbours, and to about 0.03 electron. A positive imbalance makes Vzz more positive, but uneven p orbitals, which aren't counted, often outweigh it.", "The isomer shift is against Ir metal, from the density at the nucleus by a straight line that is fitted to the measured shifts of 7 sites. So few sites make the known error itself unsure, and five of them are complex ions, which we calculated in salts of our own choice."]}, "run_times": {"this_property": ["r²SCAN single point with electric field gradients (8 atoms, 3,528 k-points): 1.9 min on 4 vCPUs (Intel Xeon).", "r²SCAN single point with electric field gradients on a coarser k-mesh as a check (8 atoms, 1,694 k-points): 37 s on 4 vCPUs (Intel Xeon).", "r²SCAN single point (8 atoms, 768 k-points): 20 s on 4 vCPUs (AMD EPYC).", "Together these used 11 vCPU-minutes."]}}